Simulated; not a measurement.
{"formula": "C12H10Cl2HgN4", "space_group": "P-1", "property": "band gap", "method": {"name": "HSE06, without phonons or spin–orbit coupling, but for the values that name the coupling", "program": "dft", "known_error": "In our tests on ten ionic halides to which it gave 4 to 6 eV, HSE06 was 1.1 to 2.6 eV narrower than the measured band gap."}, "notes": ["HSE06's band edges were sought on its k-mesh, at points where the ground state's bands lie at or near their edges, and where its own levels pointed to a narrower gap. So a place that symmetry doesn't fix is usually taken from those bands, and is only rough.", "The change that spin–orbit coupling makes to the gap is from HSE06 made self-consistent with it.", "Coordinates of k are in the reciprocal axes of the conventional cell."], "values": {"band_gap_eV": 4.25, "gap_type": "indirect", "valence_top_at": "near k = (−0.6, 0.25, 0.08)", "conduction_bottom_at": "Γ", "least_direct_gap_eV": 4.31, "least_direct_gap_at": "Γ", "band_gap_with_spin_orbit_eV": 4.24, "least_direct_gap_with_spin_orbit_eV": 4.3}, "structure": {"cell": {"a": 7.66, "b": 8.823, "c": 10.919, "alpha": 102.89, "beta": 96.69, "gamma": 110.5}, "sites": [["Hg", "2i", 0.0177, 0.4189, 0.2972], ["C", "2i", 0.1779, 0.0816, 0.27], ["C", "2i", 0.2116, 0.1379, 0.151], ["C", "2i", 0.2117, 0.3396, 0.0485], ["C", "2i", 0.2491, 0.9434, 0.5932], ["C", "2i", 0.265, 0.0504, 0.0502], ["C", "2i", 0.2705, 0.2628, 0.9453], ["C", "2i", 0.2686, 0.1116, 0.6048], ["C", "2i", 0.2957, 0.1148, 0.946], ["C", "2i", 0.4022, 0.9031, 0.6304], ["C", "2i", 0.4009, 0.7936, 0.3124], ["C", "2i", 0.4227, 0.9609, 0.3219], ["C", "2i", 0.4429, 0.2458, 0.6516], ["N", "2i", 0.1173, 0.7885, 0.2511], ["N", "2i", 0.1836, 0.2791, 0.1495], ["N", "2i", 0.2105, 0.6945, 0.2686], ["N", "2i", 0.242, 0.949, 0.2816], ["H", "2i", 0.0255, 0.0334, 0.2696], ["H", "2i", 0.11, 0.8417, 0.5527], ["H", "2i", 0.1437, 0.1371, 0.5761], ["H", "2i", 0.1854, 0.4531, 0.0502], ["H", "2i", 0.25, 0.1893, 0.3554], ["H", "2i", 0.2916, 0.318, 0.8665], ["H", "2i", 0.2826, 0.9342, 0.0517], ["H", "2i", 0.3387, 0.0485, 0.8666], ["H", "2i", 0.3863, 0.774, 0.6211], ["H", "2i", 0.4583, 0.3744, 0.6585], ["Cl", "2i", 0.2138, 0.4522, 0.4965], ["Cl", "2i", 0.2612, 0.6507, 0.8575]], "relaxed_in": "r²SCAN+rVV10", "starting_structure": "a measured one from the Crystallography Open Database"}, "ground_state": {"method": "r²SCAN+rVV10", "program": "dft", "energy_above_hull_meV_per_atom": 284, "band_gap_eV": 3.38, "band_gap_with_spin_orbit_eV": 3.36, "magnetic_order": "none"}, "notes_on_the_results": {"notes": ["The remaining notes are on the crystal's structure and ground state.", "Its volume ends 5% smaller than in the measured structure from which it began. The calculation leaves out thermal and zero-point expansion."]}, "run_times": {"this_property": ["HSE06 single point with band energies, 2 runs (58 atoms): 30 s (8 k-points, bands at 1 k-point) and 50 s (12 k-points, bands at 8 k-points) on 32 vCPUs (AMD EPYC).", "HSE06+SOC single point with band energies (58 atoms, 8 k-points, bands at 1 k-point): 11 min on 8 vCPUs (AMD EPYC).", "Together these used 2.2 vCPU-hours."]}}